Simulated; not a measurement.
{"formula": "Na2Nb4O11", "space_group": "Cc", "property": "spin–orbit splittings at the band edges", "method": {"name": "r²SCAN with spin–orbit coupling", "program": "dft", "known_error": "In our tests on 11 semiconductors with no atom heavier than tellurium, r²SCAN's split-off energies were typically 5% under the measured ones (in Carrier and Wei, arXiv:cond-mat/0403409), while its gaps are usually too narrow, and its spin splittings have had only one test against measurement (Sakano et al., arXiv:1205.3005)."}, "notes": ["The bands, and so the gap, were made self-consistent with spin–orbit coupling, with no atom moved.", "Coordinates of k are in the reciprocal axes of the conventional cell.", "The remaining notes are on the crystal's structure and ground state.", "In a wide-gap oxide of Ti, V, Nb, Ta, Mo or W, the gap in r²SCAN is typically 0 to 15% below the measured edge of absorption, by our tests."], "structure": {"cell": {"a": 11.039, "b": 6.122, "c": 12.738, "beta": 106.21}, "sites": [["Na", "4a", 0, 0.2386, 0], ["Na", "4a", 0.1775, 0.2477, 0.5122], ["Nb", "4a", 0.087, 0.1252, 0.7477], ["Nb", "4a", 0.2694, 0.4224, 0.2587], ["Nb", "4a", 0.3289, 0.2401, 0.0021], ["Nb", "4a", 0.4152, 0.0764, 0.7602], ["O", "4a", 0.0125, 0.1358, 0.5983], ["O", "4a", 0.0915, 0.4841, 0.7568], ["O", "4a", 0.172, 0.1367, 0.9197], ["O", "4a", 0.2076, 0.1332, 0.2567], ["O", "4a", 0.2506, 0.2479, 0.7292], ["O", "4a", 0.2572, 0.4103, 0.1026], ["O", "4a", 0.3234, 0.5132, 0.9156], ["O", "4a", 0.3586, 0.0118, 0.6028], ["O", "4a", 0.4356, 0.2537, 0.2894], ["O", "4a", 0.4302, 0.0897, 0.9171], ["O", "4a", 0.478, 0.3638, 0.7618]], "relaxed_in": "r²SCAN", "starting_structure": "a measured one from the Crystallography Open Database"}, "values": {"r²SCAN_gap_without_the_coupling_eV": 3.27, "r²SCAN_gap_with_the_coupling_eV": 3.25, "valence_top_at": "Γ", "conduction_bottom_at": "zone-boundary point k = (1, 0, 0)", "valence_spin_splitting_meV": 0, "valence_spin_splitting_coefficient_α_eV_Å": 0.08, "conduction_spin_splitting_meV": 0, "conduction_spin_splitting_coefficient_α_eV_Å": 0.07}, "measured": ["Measured on Na2Nb4O11 (C2/c): band gap 3.6 eV (powder)."], "ground_state": {"method": "r²SCAN", "program": "dft", "energy_above_hull_meV_per_atom": 6, "magnetic_order": "none"}, "notes_on_the_results": {"notes": ["Without the coupling, neither edge is a threefold level that lies clear of the other bands, so no split-off energy is given.", "Spins at the valence edge: the band's two branches lie within 1 meV of each other. Near Γ they part by 2αk, with a linear coefficient α of 0.08 eV Å along [0 1 0] and next to nothing across it. The spins keep mostly to one axis, roughly along [1 0 3]. Their component along it makes up 97% of their squared length, with each direction of k weighted by its splitting squared. Rashba's pattern makes up 58% of the spins' squared length, with the same weights.", "Spins at the conduction edge: the band's two branches lie within 1 meV of each other. Near the zone-boundary point k = (1, 0, 0) they part by 2αk, with a linear coefficient α of 0.07 eV Å along [1 0 −2] and next to nothing across it. The spins keep mostly to one axis, along [0 1 0]. Their component along it makes up 100% of their squared length, with each direction of k weighted by its splitting squared. Rashba's pattern makes up 52% of the spins' squared length, with the same weights."]}, "run_times": {"this_property": ["r²SCAN+SOC single point with band energies (34 atoms, 24 k-points, with a search for the band edges over many further k-points): 1.9 min on 16 vCPUs (AMD EPYC)."]}}